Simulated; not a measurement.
{"formula": "AuIn2", "space_group": "P2_1/m", "property": "surface energy and work function", "of": {"face": "(1 0 0)", "termination": "In, with In at 0.69 Å and Au at 1.55 Å beneath it as cut"}, "method": {"name": "r²SCAN on a slab", "program": "dft", "known_error": "In our r²SCAN tests, work functions were 0.2 eV too low on average and up to 0.7 (37 faces of 16 crystals), and five elements' mean surface energies within 21% of measurement; compounds' are untested."}, "notes": ["The surface stress is rough: in our test on one face of a metal, it went from 0.8 to 1.9 N/m with the mesh and the thickness.", "The cut breaks 27.9 In–In (3.10 to 3.63 Å) and 16.7 Au–In (3.00 to 3.02 Å) bonds per nm², for the two new faces together.", "The slab is bare and stoichiometric. A learned potential (PET-OMat) chose its cut and starting positions, from which r²SCAN relaxed it, with its middle held. A reconstruction may have been missed, and no other thickness was tried.", "The values leave out spin–orbit coupling."], "values": {"surface_energy_J_per_m2": 0.5, "work_function_eV": 4.04, "tensile_surface_stress_averaged_over_directions_N_per_m": -0.1, "outer_atoms_move_out_from_slab_middle_A": {"In": 0.05}}, "structure": {"cell": {"a": 7.524, "b": 4.174, "c": 8.59, "beta": 90.62}, "sites": [["Au", "2e", 0.2532, 0.25, 0.3656], ["Au", "2e", 0.758, 0.25, 0.1319], ["In", "2e", 0.3669, 0.25, 0.0629], ["In", "2e", 0.4586, 0.25, 0.662], ["In", "2e", 0.8645, 0.25, 0.4382], ["In", "2e", 0.9577, 0.25, 0.8385]], "relaxed_in": "r²SCAN", "starting_structure": "a calculated one from the Materials Cloud three-dimensional crystals database, as copied in the data set Massive Atomic Diversity", "slab": {"atoms": 24, "thickness_A": 15.0, "surface_cell": {"a": 4.17, "b": 8.59, "gamma": 90.0}}}, "ground_state": {"method": "r²SCAN", "program": "dft", "energy_above_hull_meV_per_atom": 114, "magnetic_order": "none"}, "notes_on_the_results": {"notes": ["Another cut of this face gives 0.44 J/m².", "The remaining notes are on the crystal's structure and ground state.", "The crystal lies 114 meV per atom above another structure of this formula, a measured one (COD 9009001) in space group Fm-3m."]}, "run_times": {"this_property": ["The learned potential PET-OMat, first guess at the structure, which DFT may not use (12 atoms): 7 s on 4 vCPUs (Intel Xeon).", "The learned potential PET-OMat, screening and relaxations of candidate slabs, 3 runs (at most 112 atoms): from 47 s (1 face) to 5.2 min (15 faces) on 16 vCPUs (Intel Xeon), summing to 6.9 min.", "r²SCAN relaxation in a fixed cell, 5 runs (cell with vacuum): from 50 s (24 atoms, 45 k-points, 5 steps) to 3.2 min (48 atoms, 27 k-points, 4 steps) on 16 vCPUs (Intel Xeon), summing to 9.1 min.", "r²SCAN single point, 9 runs: from 29 s (12 atoms, 832 k-points) to 3.2 min (48 atoms, 52 k-points, cell with vacuum) on 16 vCPUs (Intel Xeon), summing to 13 min.", "Together these used 7.7 vCPU-hours.", "These runs were for 5 cuts of its faces together."]}}